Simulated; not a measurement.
{"step": "Ta(NH3)Cl3* → Ta(HCl)(NH2)Cl2*", "face": "ε-TaN(10-11)", "about": "Part of a network of reactions for the thermal atomic layer deposition of TaN on itself. The slab was cut from the crystal at rev-vdW-DF2's lattice (a = 5.210, c = 2.913 Å), and is 9.2 Å thick, with its lowest 58% of atoms held and N outermost. In rev-vdW-DF2 it had the lowest surface energy of 12 endings with the film's own formula, of 4 low-index faces that aren't polar, each in its smallest cell. In rev-vdW-DF2's tests of this slab with Cl, CO and an adatom, a finer k-mesh than the energies' moved an energy of adsorption by up to 0.02 eV (0.7%), a wider cell (where the site was the same) by 0.006 eV (0.3%), and more held layers by 0.03 eV (1.1%), where the percentages are of those energies' mean size. Vibrations are taken on a rigid slab, so by the reduced mass the stretch of a bond to one of its N, other than H's, can be a quarter or more too low. The film is taken to be this form of the crystal, though it may grow in another, or be amorphous.", "method": "Plane-wave PAW DFT in our DFT code. rev-vdW-DF2 made the structures and vibrations, from starts that learned potentials proposed, and r²SCAN+rVV10, optB88-vdW and RPBE are single points on those structures. optB88-vdW is close kin to rev-vdW-DF2, so their agreement shows little, and RPBE has no dispersion, so it binds large fragments too weakly. A star marks what is adsorbed. Each fragment is alone in its cell on a clean face, where a film that grows is crowded and rough. Energies are electronic, with no zero-point energy unless they say so. The slab is Ta48N48, with its lowest 56 atoms held, in a cell of 1.12 nm² by 25 Å, with a dipole correction. Its k-mesh is 2×2 shifted for structures and 3×3 shifted for energies, which are extrapolated from a Gaussian smearing of 0.2 eV. Each energy had a search for lower electronic states. rev-vdW-DF2's also tested for a magnet, and the other methods have spin only where it found one. Wavenumbers are with the slab held still, so by the reduced mass the stretch of a bond to one of its atoms is too low, by up to about half where that atom is much the lighter. Reactants and products are each at their lowest found, and apart, from runs that aren't among those timed here. Atoms count as bonded within 1.22 times the sum of their covalent radii plus 0.1 Å, and hollows of different stacking aren't told apart.", "search": "The learned potential PET-MAD began 36 scans and 80 guesses with the bonds half made, and refined the lowest, which it also tried at 24 other places. Another learned potential climbed from 32 copies of the lowest tops. DFT tried 2 of the lowest paths, and a lower one may exist. Moves between sites and conformers are taken to be faster than the step. One calculator jumped between all these structures, which is the likely cause of any warning on its trajectory's energy.", "known_errors": ["Against 15 barriers of small molecules on Ru, Rh, Ir and NiAl, derived from measurements (three are those of functionals that match molecular beams, one of them RPBE), the mean absolute error was 0.41 eV (46% of the mean size) in rev-vdW-DF2, 0.50 (55%) in r²SCAN+rVV10, 0.35 (39%) in optB88-vdW and 0.16 (18%) in RPBE. On average rev-vdW-DF2 put the 7 from the gas 0.56 eV (77%) too low, the 5 splittings on the surface 0.29 eV (31%) too low and the 3 recombinations 0.28 eV (22%) too high. In rev-vdW-DF2, 29 differences between them of over 0.2 eV (0.87 on average) were 58% off, and 86% had the right sign. So rev-vdW-DF2 missed our pass mark (0.2 eV and 25%, with differences under 50% off and 85% right in sign). RPBE met it. Trends between faces are barely tested. No measured case had a halogen, a precursor or a large ligand, or was on Mo or a silicide.", "In all 26 whole reactions that were checked against tabulated enthalpies (of metal halides, carbonyls and RuO₄), all four methods put the way from the gaseous precursor to the film too far uphill, by a mean 1.6 to 1.9 eV a molecule (47% to 57% of the mean size). Their spread doesn't show this error, and how it's shared among the steps is unknown.", "A random 162 steps were searched again on PET-MAD alone, about three times as hard and from another seed. In rev-vdW-DF2 its top was over 0.1 eV lower (about 14% of a typical barrier) in 24, and that much higher in 11. Only 10 of the lower ones were converged saddles that lead to the products, and those were at most 0.5 eV lower.", "As a test of the program alone, VASP made r²SCAN+rVV10 single points on the same structures for 1099 steps of smaller fragments without spin. Its barriers differed from our DFT code's by a mean 0.004 eV (0.6% of their mean size), and by at most 0.03."], "outcome": "The top is a saddle that was converged on DFT's forces, with a negative curvature along its mode. DFT relaxations from its two sides gave the structures before and after it. Those could stop at 0.05 eV/Å, so either may be a shelf and no true minimum.", "top_above_the_reactants_eV": {"rev-vdW-DF2": 2.15, "r²SCAN+rVV10": 2.31, "optB88-vdW": 2.25, "RPBE": 2.23, "range": "0.16 eV, 7% of their mean size (0.16 eV without RPBE)"}, "reaction_energy_eV": {"rev-vdW-DF2": 1.34, "r²SCAN+rVV10": 1.47, "optB88-vdW": 1.33, "RPBE": 1.27, "range": "0.20 eV, 15% of their mean size (0.14 eV without RPBE)", "signs": "agree"}, "rates": {"about": "By transition-state theory, at kT/h over the highest in free energy of the top and the two sides, with no tunnelling, diffusion or count of equivalent paths. Where two fragments meet, a constant is per site, and is to be multiplied by both coverages. The adsorbate's atoms vibrate harmonically on a rigid slab, with imaginary modes and those under 50 cm⁻¹ raised to that, which understates the entropy of what is loosely bound.", "°C": [200, 300, 400], "forward": {"rev-vdW-DF2_zero_point_change_to_the_top_eV": -0.21, "rev-vdW-DF2_prefactor_over_the_top_at_300_°C_per_s": "1.1e+12", "log10_rate_constant_per_s": {"rev-vdW-DF2": [-8.7, -5.1, -2.5], "r²SCAN+rVV10": [-10.4, -6.5, -3.7], "optB88-vdW": [-9.7, -5.9, -3.2], "RPBE": [-9.5, -5.8, -3.1], "range": [1.7, 1.4, 1.2], "range_without_RPBE": [1.7, 1.4, 1.2]}}, "backward": {"rev-vdW-DF2_zero_point_change_to_the_top_eV": -0.1, "rev-vdW-DF2_prefactor_over_the_top_at_300_°C_per_s": "3.6e+12", "log10_rate_constant_per_s": {"rev-vdW-DF2": [4.9, 6.3, 7.2], "r²SCAN+rVV10": [4.7, 6.0, 7.0], "optB88-vdW": [3.8, 5.4, 6.4], "RPBE": [3.3, 4.9, 6.1], "range": [1.6, 1.4, 1.1], "range_without_RPBE": [1.1, 0.9, 0.8]}}}, "in_rev-vdW-DF2": {"apart": {"Ta(NH3)Cl3*": "Ta to 2 N and 5 Ta; Cl to 1 Ta (×2); Cl to 2 Ta", "Ta(HCl)(NH2)Cl2*": "Ta to 1 N and 4 Ta; Cl to 1 Ta (×2); N to 1 Ta"}, "along_the_path": {"before": {"eV_against_the_top_on_the_structures_mesh": -1.69, "parting_N5–H6_Å": 1.03, "forming_Cl4–H6_Å": 2.48, "bonded": "Ta to 2 N and 3 Ta; Cl to 1 Ta (×2)"}, "top": {"eV_against_the_top_on_the_structures_mesh": 0.0, "parting_N5–H6_Å": 1.47, "forming_Cl4–H6_Å": 1.47, "bonded": "Ta to 2 N and 3 Ta; Cl to 1 Ta (×2); N to 2 Ta"}, "after": {"eV_against_the_top_on_the_structures_mesh": -0.4, "parting_N5–H6_Å": 3.59, "forming_Cl4–H6_Å": 1.3, "bonded": "Ta to 2 N and 3 Ta; Cl to 1 Ta (×2); N to 2 Ta"}}, "at_the_top": {"bonds_to_the_slab_Å": {"Ta1–N(s)": [1.96, 2.11], "Ta1–Ta(s)": [2.85, 2.9, 2.96], "Cl2–Ta(s)": [2.53], "Cl3–Ta(s)": [2.58], "N5–Ta(s)": [2.46, 2.57]}, "own_bonds_Å": {"Ta1–Cl2": 2.47, "Ta1–Cl3": 2.53, "Ta1–Cl4": 2.62, "Ta1–N5": 2.44, "Cl4–H6": 1.47, "N5–H7": 1.04, "N5–H8": 1.04}, "bader_charge_e": -0.12, "bader_charges_e": {"Ta1": 1.76, "Cl2": -0.62, "Cl3": -0.61, "Cl4": -0.46, "N5": -1.29, "H6": 0.38, "H7": 0.38, "H8": 0.35}, "work_function_eV": {"clean": 4.28, "with_it": 4.36}, "d_band_centre_of_the_bonded_atoms_when_clean_eV": 0.9, "largest_move_of_a_slab_atom_Å": 0.18, "wavenumbers_cm-1": "579i 57 68 89 105 122 145 166 185 208 224 231 259 263 298 492 577 626 750 1149 1372 1412 3085 3197", "structure_Å": "Ta1 0.00 0.00 1.06; Cl2 2.15 0.76 2.03; Cl3 0.67 -2.33 1.79; Cl4 -1.00 0.21 3.48; N5 -1.97 1.45 1.04; H6 -1.64 0.93 2.37; H7 -1.77 2.43 1.34; H8 -2.94 1.17 1.25; Ta(s) -1.70 0.52 -1.23; Ta(s) 0.36 -2.15 -0.77; N(s) 0.36 1.13 -0.68; Ta(s) 2.49 0.46 -0.46; N(s) -1.34 -1.10 0.14; Ta(s) -2.94 3.21 -0.57"}}, "run_times": ["a search for a fragment's poses with the learned potential PET-MAD (104 atoms): 563 s on 16 vCPUs (AMD EPYC).", "a search for a step's saddles with the learned potential PET-MAD (104 atoms): 3,190 s on 16 vCPUs (AMD EPYC).", "rev-vdW-DF2 search for a saddle and its ends in our DFT code, with the learned potential PET-MAD choosing the steps (104 atoms): 1,252 s on 16 vCPUs (AMD EPYC).", "rev-vdW-DF2 relaxation of a slab in our DFT code (96 atoms): 72 s on 16 vCPUs (AMD EPYC).", "rev-vdW-DF2 single point on a slab in our DFT code, with a search for lower electronic states, 3 runs (96 to 104 atoms): 51 to 1,028 s each on 16 vCPUs (AMD EPYC, Intel Xeon).", "r²SCAN+rVV10 single point on a slab in our DFT code, with a search for lower electronic states, 2 runs (96 to 104 atoms): 241 to 514 s each on 16 vCPUs (AMD EPYC, Intel Xeon).", "optB88-vdW single point on a slab in our DFT code, with a search for lower electronic states, 2 runs (96 to 104 atoms): 78 to 371 s each on 16 vCPUs (AMD EPYC, Intel Xeon).", "RPBE single point on a slab in our DFT code, with a search for lower electronic states, 2 runs (96 to 104 atoms): 153 to 290 s each on 16 vCPUs (Intel Xeon).", "searches for saddles and their ends with a learned potential, and not DFT (104 atoms): 48 s on one shared H100.", "rev-vdW-DF2 force constants of an adsorbate by finite differences in our DFT code, 2 runs (104 atoms): 911 to 1,949 s each on 16 vCPUs (Intel Xeon)."]}